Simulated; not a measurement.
{"formula": "Er3Ru4Si12", "space_group": "Cmce", "property": "orbital make-up of the electronic states", "method": {"name": "r²SCAN, with Löwdin's projections of the states", "program": "our DFT code", "known_error": "In our tests on 61 crystals, our DFT code and VASP agreed within 0.05 eV on a centre and 1 point on a share nine times in ten, but another choice of orbitals often changes a share by 10 to 60% of itself, and typically moves a centre by 0.1 eV, or by 0.3 for an early metal's d and 0.7 for a metal's p."}, "notes": ["Our DFT code projects the states on free atoms' orbitals, made orthogonal by Löwdin's method, and our own script averages over energy, so counts and shares are approximate.", "A shell's centre is the mean energy of the middle 80% of its filled states, over all its element's atoms, and its marks are the means around their 10% and 90% points. Its count includes its share of the bonds, so a formally empty shell has one too.", "Energies are from the Fermi level, and states are counted down to −12 eV, or −17 for Er 5d and Si 3p. A shell may have gaps between its marks, so its centre is a mean and needn't be a level. Weight in a distant band can pull a mark far out, and the centre too.", "Densities of states are of both spins, and are converged to about 5%, except beside narrow peaks and in dips. Those at the Fermi level are averaged over about 0.1 eV, so beside a steep edge they take in its tail.", "The rest of the states lies in shells that aren't named, such as most elements' outer s, or in no orbital, as between the atoms. Most metals' empty p shells aren't projected on, so their neighbours' counts and shares take in part of that weight.", "The d shell of Er is wide enough to take in part of the neighbours' states, so its weight in the filled states and at the Fermi level can be too high.", "The remaining notes are on the crystal's structure and ground state.", "Er is calculated as trivalent, with its 4f electrons held in the core, so their moment and levels are left out. Its PAW file is pslibrary's, regenerated with an added f projector that was set by agreement with VASP."], "values": {"filled_shells": {"Er 5d": {"electrons_per_atom": 2.2, "centre_eV": -3.81, "lower_mark_eV": -8.8, "upper_mark_eV": -1.1}, "Ru 4d": {"electrons_per_atom": 7.6, "centre_eV": -3.36, "lower_mark_eV": -6.0, "upper_mark_eV": -1.4}, "Si 3p": {"electrons_per_atom": 2.7, "centre_eV": -4.67, "lower_mark_eV": -9.5, "upper_mark_eV": -1.6}}, "states_at_the_fermi_level_per_eV_per_atom": 0.19, "mean_states_per_eV_per_atom_in_ranges_from_the_fermi_level": {"−1.5 to 0 eV": 0.27, "−0.3 to 0 eV": 0.18, "0 to 0.3 eV": 0.19, "0 to 1.5 eV": 0.37}, "shares_at_the_fermi_level_percent": {"Si 3p": 33, "Ru 4d": 29, "Er 5d": 23, "the rest": 15}, "states_at_the_fermi_level_per_eV_per_atom_of_its_element": {"Er 5d": 0.28, "Ru 4d": 0.27, "Si 3p": 0.1}}, "structure": {"cell": {"a": 18.406, "b": 8.069, "c": 8.073}, "sites": [["Er", "4a", 0, 0, 0], ["Er", "8e", 0.25, 0.2468, 0.25], ["Ru", "8d", 0.1693, 0, 0], ["Ru", "8f", 0, 0.1272, 0.6275], ["Si", "8d", 0.2945, 0, 0], ["Si", "8f", 0, 0.1665, 0.3339], ["Si", "16g", 0.1172, 0.004, 0.7276], ["Si", "16g", 0.1172, 0.2276, 0.5054]], "relaxed_in": "r²SCAN", "starting_structure": "a calculated one from the Materials Project"}, "ground_state": {"method": "r²SCAN", "program": "our DFT code", "energy_above_hull_meV_per_atom": 0, "magnetic_order_without_4f_moments": "none"}, "notes_on_the_results": {"notes": ["Within 1.5 eV of the Fermi level the density of states, per eV and atom and averaged over about 0.1 eV, is highest (0.53) at +1.00 eV. Within 1.5 eV of the Fermi level it is lowest (0.080) at −0.35 eV."]}, "run_times": {"this_property": ["Our DFT code, r²SCAN single point with density of states (38 atoms, 5×5×5 k-mesh, 648-point k-mesh for the density of states): 2.7 min on 16 vCPUs (AMD EPYC)."]}}